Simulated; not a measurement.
{"material": "amorphous SiO₂/largely crystalline HfO₂ with an oxide layer of Ga", "family": "dipole layers between amorphous silica and largely crystalline hafnia", "design": {"dopant": "Ga", "codopant": null, "share": 50}, "added_cations_1e14_per_cm2": {"Ga": 7.26}, "method": "Learned potentials made this structure. NEP89 quenched the two films, and PET-MAD relaxed them, and then, with every mass set to 25 u, melted the middle of the stack at 5000 K, held it at 3200 K for 4.5 ps, cooled it to 1400 K in 9 ps and then to 100 K, and relaxed it. r²SCAN at 500 eV (PAW, Γ point, dipole correction) then relaxed it for up to 12 steps, towards 0.12 eV/Å. Atoms tagged 0 stayed where the potentials put them, and those tagged 2 moved as one body. The undoped stacks' and crystalline oxides' values were calculated beforehand in the DFT code, with the same PAW files. A threshold shift is the vacuum step of a blank, which is the same stack with a layer of HfO₂, less this stack's.", "check_against_measurements": "This method missed its check: for six elements, differences between mean shifts were 0.32 V off, where 0.25 was allowed and predicting no change gives 0.44. That supports a large change's direction, and not its size. The other quantities are unchecked. No measured shift was compared for Ga.", "limits": "There is no silicon channel, gate metal or fixed charge, and the layer was put at the interface by hand. The potentials have no explicit long-range electrostatics. PET-MAD's energies favour large dipoles more than r²SCAN's do, so it probably exaggerates differences between layers. The slab's free faces can set its gap. The melt's height is fixed by an assumed volume for each oxide, which the added thickness mostly repeats.", "note": "This is one small glass. Its step scatters from glass to glass by 0.6 to 1.2 V, depending on the layer, so only the mean of many is a prediction. A state's shares are as the DFT code divides it among the atoms, and another division would give other shares.", "zero_of_the_shifts": "The blank only adds HfO₂ to HfO₂, which should shift nothing, yet its vacuum step lies 0.26 ± 0.05 V from that of the stack with no layer, for an unknown cause. So the zero of these shifts is unsure by about that much, and those from the blank were mostly more negative than the measured ones.", "threshold_shift_of_all_cells_V": {"mean": 0.137, "standard_error": 0.067, "cells": 128, "mean_from_the_stack_with_no_layer": 0.402}, "r2SCAN": {"vacuum_step_hafnia_less_silica_eV": -1.599, "slab_gap_eV": 3.624, "highest_filled_state_shares": {"O": 0.93, "Si": 0.02, "Hf": 0.03, "Ga": 0.02}, "lowest_empty_state_shares": {"O": 0.52, "Si": 0.01, "Hf": 0.38, "Ga": 0.09}, "threshold_shift_V": -0.076, "largest_force_left_eV_per_angstrom": 0.103, "dopants": {"Ga": {"effective_coordination_number": 4.29, "oxygen_bond_angstrom": 1.898, "share_of_its_oxygens_on_Si": 0.21, "share_of_its_oxygens_on_Hf": 0.86}}, "Si_O_Si_bridges": 43, "oxygens_on_one_Si": 10, "O_O_bonds": 0}, "structure_from_the_learned_potentials": {"cell_angstrom": [10.5, 10.5, 29.0], "elements": "O O O Si O O O Si Si Si O O O O Si O O O O O O O O O O Si Si O O O Si Si O Si O O Si O O O Si Si Si O Si O O Si O O O O O O O O Si O Si O O Si Si O Si O Si Si O Si O O O Hf O O Hf O O Hf O O O Hf O O Hf Hf Hf O O Hf Hf O O O Hf Hf O O O O O O O Hf O Hf Hf Hf O O O O O O O Hf O O Hf O O Hf O Hf O O O Hf Hf O Hf O O O O O O O O Hf Hf O O Ga O Ga Ga O Ga O Ga O O Ga O Ga O O Ga O O O", "tags": "10011101101011011000001010011010111000100000101001110010001011000011011122122111111212222111221121222212211112121222111122112111111121211222212111111111111111111111", "positions_angstrom": [[9.417, 9.061, 12.905], [8.244, 7.063, 5.328], [1.873, 1.411, 7.147], [2.104, 3.552, 11.472], [0.093, 3.648, 13.76], [1.941, 6.217, 10.377], [1.326, 9.439, 7.416], [7.48, 6.388, 11.084], [9.928, 2.662, 9.851], [7.905, 9.722, 8.623], [8.598, 1.244, 13.626], [9.821, 8.393, 6.606], [8.873, 6.199, 11.827], [2.037, 1.267, 14.634], [4.308, 3.884, 6.536], [2.733, 10.217, 12.502], [5.6, 3.257, 10.376], [9.495, 9.501, 8.953], [7.973, 9.884, 5.413], [5.726, 4.216, 5.813], [7.394, 2.097, 5.68], [3.8, 10.243, 7.641], [7.12, 0.06, 12.155], [7.485, 3.846, 7.73], [7.541, 6.045, 9.488], [7.238, 3.66, 6.117], [0.405, 1.994, 6.896], [0.769, 3.091, 10.675], [6.385, 5.384, 11.722], [1.698, 5.361, 7.883], [6.425, 9.401, 11.21], [2.68, 9.256, 8.264], [3.161, 4.02, 10.372], [3.244, 9.18, 11.405], [9.062, 1.571, 10.746], [7.784, 0.582, 7.743], [1.443, 4.853, 6.353], [3.001, 4.612, 5.842], [5.136, 3.714, 13.104], [8.394, 4.509, 5.338], [8.338, 4.94, 8.588], [3.43, 1.327, 7.537], [1.965, 6.646, 8.822], [0.536, 7.417, 8.879], [3.429, 7.408, 16.094], [4.382, 4.26, 8.14], [9.153, 4.068, 9.668], [0.031, 8.687, 8.009], [7.431, 8.528, 7.585], [2.582, 9.468, 9.919], [4.839, 9.381, 11.339], [3.368, 7.055, 17.707], [0.649, 3.451, 6.26], [0.347, 5.81, 5.549], [6.822, 9.888, 9.748], [4.195, 2.248, 6.449], [9.213, 5.822, 5.864], [9.158, 5.789, 7.491], [6.102, 3.799, 11.824], [9.852, 1.128, 6.016], [2.926, 7.712, 12.068], [1.992, 1.032, 13.001], [8.248, 0.815, 6.189], [3.086, 7.684, 8.204], [8.273, 8.459, 6.17], [10.147, 2.132, 8.292], [1.895, 6.463, 11.973], [4.282, 3.357, 9.47], [3.798, 1.894, 9.009], [8.111, 1.44, 12.082], [0.707, 6.635, 13.098], [6.965, 7.905, 11.426], [9.254, 1.07, 21.396], [5.331, 9.906, 22.097], [0.971, 2.527, 19.733], [4.057, 2.764, 23.294], [5.53, 6.227, 21.784], [6.4, 9.358, 20.214], [9.6, 7.908, 20.969], [2.413, 4.211, 19.602], [6.175, 7.728, 17.517], [8.429, 6.509, 18.552], [8.823, 4.165, 17.979], [2.95, 7.789, 23.041], [3.834, 8.968, 16.012], [1.162, 4.44, 21.601], [5.424, 2.694, 21.754], [7.884, 1.027, 22.932], [0.493, 6.436, 21.584], [8.365, 7.586, 14.702], [5.863, 0.504, 17.821], [10.019, 9.962, 17.699], [2.71, 4.443, 22.904], [3.511, 9.744, 23.489], [8.988, 3.972, 21.008], [7.335, 6.681, 20.716], [0.092, 2.638, 21.861], [2.358, 0.762, 18.957], [6.129, 8.175, 22.586], [6.979, 6.014, 23.282], [3.916, 4.347, 21.259], [6.444, 4.412, 21.377], [3.526, 2.42, 19.525], [8.844, 9.548, 22.895], [1.256, 8.384, 22.131], [1.217, 4.984, 14.68], [0.559, 10.097, 19.533], [10.332, 2.747, 17.889], [7.613, 4.765, 19.476], [8.105, 7.648, 22.456], [8.968, 1.314, 18.487], [9.253, 2.697, 23.414], [9.605, 10.378, 15.705], [1.579, 2.773, 23.466], [1.68, 6.198, 23.345], [1.234, 0.781, 21.926], [3.069, 4.079, 15.051], [7.221, 0.587, 19.288], [4.949, 6.547, 19.723], [0.991, 3.21, 16.179], [10.341, 9.877, 21.333], [3.984, 7.817, 21.383], [3.218, 9.52, 19.186], [4.994, 2.744, 18.037], [6.268, 0.084, 23.672], [10.364, 1.889, 14.616], [9.999, 5.519, 15.852], [3.694, 4.42, 18.051], [8.275, 9.394, 18.56], [5.077, 4.438, 14.908], [10.222, 6.264, 17.697], [1.978, 6.405, 20.098], [8.016, 4.34, 22.78], [0.239, 8.105, 17.524], [6.547, 0.965, 21.368], [0.796, 4.719, 18.435], [9.003, 2.642, 15.986], [6.778, 2.779, 23.262], [9.409, 6.073, 22.792], [3.934, 0.967, 21.418], [4.135, 6.055, 23.303], [8.326, 9.744, 14.34], [2.809, 1.163, 23.065], [6.458, 2.591, 19.499], [5.364, 2.946, 16.059], [2.679, 2.428, 15.905], [2.177, 6.718, 15.376], [9.448, 7.286, 13.142], [5.408, 9.525, 16.781], [3.437, 1.509, 17.258], [4.893, 5.98, 17.995], [4.808, 6.486, 15.607], [3.303, 7.713, 19.57], [2.703, 2.314, 12.294], [0.92, 0.975, 17.471], [7.225, 7.95, 19.169], [2.187, 4.892, 12.499], [6.786, 7.23, 15.673], [6.193, 4.678, 18.075], [7.014, 5.269, 15.411], [8.446, 4.343, 16.037], [6.552, 9.186, 15.341], [7.365, 2.862, 12.131], [0.423, 1.026, 12.829]]}, "structure_after_r2SCAN": {"cell_angstrom": [10.5, 10.5, 29.0], "elements": "O O O Si O O O Si Si Si O O O O Si O O O O O O O O O O Si Si O O O Si Si O Si O O Si O O O Si Si Si O Si O O Si O O O O O O O O Si O Si O O Si Si O Si O Si Si O Si O O O Hf O O Hf O O Hf O O O Hf O O Hf Hf Hf O O Hf Hf O O O Hf Hf O O O O O O O Hf O Hf Hf Hf O O O O O O O Hf O O Hf O O Hf O Hf O O O Hf Hf O Hf O O O O O O O O Hf Hf O O Ga O Ga Ga O Ga O Ga O O Ga O Ga O O Ga O O O", "tags": "10011101101011011000001010011010111000100000101001110010001011000011011122122111111212222111221121222212211112121222111122112111111121211222212111111111111111111111", "positions_angstrom": [[9.531, 9.083, 12.78], [8.244, 7.063, 5.328], [1.873, 1.411, 7.147], [2.156, 3.531, 11.455], [0.273, 3.658, 13.651], [1.955, 6.194, 10.36], [1.326, 9.439, 7.416], [7.528, 6.39, 11.08], [9.963, 2.681, 9.839], [7.905, 9.722, 8.623], [8.686, 1.295, 13.574], [9.821, 8.393, 6.606], [8.947, 6.221, 11.773], [2.119, 1.262, 14.552], [4.308, 3.884, 6.536], [2.754, 10.13, 12.512], [5.67, 3.276, 10.303], [9.495, 9.501, 8.953], [7.973, 9.884, 5.413], [5.726, 4.216, 5.813], [7.394, 2.097, 5.68], [3.8, 10.243, 7.641], [7.209, 0.051, 12.151], [7.485, 3.846, 7.73], [7.532, 6.042, 9.483], [7.238, 3.66, 6.117], [0.405, 1.994, 6.896], [0.812, 3.116, 10.648], [6.458, 5.372, 11.745], [1.698, 5.361, 7.883], [6.473, 9.401, 11.225], [2.68, 9.256, 8.264], [3.216, 4.027, 10.37], [3.311, 9.155, 11.385], [9.12, 1.562, 10.71], [7.784, 0.582, 7.743], [1.443, 4.853, 6.353], [3.001, 4.612, 5.842], [5.181, 3.654, 13.018], [8.394, 4.509, 5.338], [8.338, 4.94, 8.588], [3.43, 1.327, 7.537], [1.965, 6.646, 8.822], [0.536, 7.417, 8.879], [3.612, 7.433, 15.984], [4.382, 4.26, 8.14], [9.174, 4.081, 9.662], [0.031, 8.687, 8.009], [7.431, 8.528, 7.585], [2.62, 9.463, 9.922], [4.891, 9.431, 11.35], [3.61, 7.107, 17.6], [0.649, 3.451, 6.26], [0.347, 5.81, 5.549], [6.841, 9.888, 9.758], [4.195, 2.248, 6.449], [9.213, 5.822, 5.864], [9.158, 5.789, 7.491], [6.159, 3.785, 11.762], [9.852, 1.128, 6.016], [3.087, 7.652, 11.998], [2.052, 0.991, 12.93], [8.248, 0.815, 6.189], [3.086, 7.684, 8.204], [8.273, 8.459, 6.17], [10.147, 2.132, 8.292], [2.011, 6.442, 11.941], [4.313, 3.349, 9.458], [3.798, 1.894, 9.009], [8.176, 1.445, 12.04], [0.828, 6.653, 13.04], [6.987, 7.897, 11.442], [9.557, 1.144, 21.243], [5.633, 9.981, 21.944], [1.239, 2.605, 19.591], [4.359, 2.838, 23.141], [5.832, 6.302, 21.631], [6.694, 9.421, 20.064], [9.904, 7.989, 20.813], [2.696, 4.299, 19.445], [6.395, 7.778, 17.363], [8.67, 6.588, 18.376], [9.088, 4.239, 17.863], [3.253, 7.864, 22.887], [4.006, 8.996, 15.876], [1.465, 4.514, 21.448], [5.726, 2.768, 21.601], [8.187, 1.102, 22.779], [0.795, 6.51, 21.431], [8.559, 7.634, 14.634], [6.107, 0.547, 17.668], [10.274, 10.023, 17.542], [3.012, 4.517, 22.75], [3.814, 9.819, 23.336], [9.287, 4.05, 20.852], [7.646, 6.751, 20.566], [0.394, 2.712, 21.708], [2.627, 0.822, 18.803], [6.432, 8.25, 22.432], [7.281, 6.089, 23.128], [4.219, 4.421, 21.105], [6.747, 4.487, 21.224], [3.779, 2.488, 19.358], [9.147, 9.622, 22.741], [1.558, 8.459, 21.978], [1.399, 4.967, 14.607], [0.842, 10.159, 19.374], [10.572, 2.816, 17.805], [7.87, 4.854, 19.338], [8.408, 7.723, 22.302], [9.238, 1.366, 18.371], [9.555, 2.771, 23.26], [9.792, 10.434, 15.574], [1.882, 2.847, 23.313], [1.983, 6.273, 23.192], [1.537, 0.855, 21.772], [3.264, 4.064, 14.989], [7.477, 0.645, 19.123], [5.282, 6.622, 19.567], [1.164, 3.265, 16.073], [10.644, 9.952, 21.179], [4.286, 7.891, 21.229], [3.515, 9.591, 19.021], [5.258, 2.809, 17.878], [6.57, 0.158, 23.518], [10.469, 1.914, 14.53], [10.176, 5.551, 15.72], [3.979, 4.499, 17.904], [8.522, 9.454, 18.367], [5.256, 4.453, 14.792], [10.459, 6.33, 17.534], [2.311, 6.47, 19.988], [8.319, 4.415, 22.626], [0.482, 8.168, 17.364], [6.85, 1.04, 21.214], [1.063, 4.826, 18.31], [9.151, 2.699, 15.892], [7.08, 2.854, 23.109], [9.711, 6.147, 22.638], [4.236, 1.042, 21.265], [4.438, 6.13, 23.15], [8.478, 9.777, 14.233], [3.112, 1.238, 22.912], [6.712, 2.647, 19.349], [5.67, 2.987, 15.917], [2.821, 2.41, 15.789], [2.35, 6.716, 15.305], [9.584, 7.309, 13.057], [5.578, 9.58, 16.636], [3.702, 1.548, 17.094], [5.176, 6.058, 17.83], [4.988, 6.513, 15.492], [3.614, 7.787, 19.428], [2.772, 2.252, 12.2], [1.172, 1.052, 17.323], [7.475, 8.013, 19.0], [2.314, 4.881, 12.478], [6.96, 7.27, 15.532], [6.472, 4.738, 17.919], [7.198, 5.323, 15.257], [8.612, 4.404, 15.938], [6.702, 9.225, 15.186], [7.43, 2.86, 12.06], [0.487, 1.014, 12.749]]}, "run_times": ["melt and quench of 2 cells with the learned potential PET-MAD, 64 runs (164 atoms): 2,658 to 6,344 s each on 4 vCPUs (AMD EPYC, Intel Xeon).", "r²SCAN relaxation, 128 runs (164 atoms): 89 to 1,094 s each on 16 vCPUs (AMD EPYC, Intel Xeon).", "HSE06 single point, 4 runs (164 atoms): 358 to 728 s each on 16 vCPUs (AMD EPYC, Intel Xeon)."]}